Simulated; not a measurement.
{"formula": "PbTe", "space_group": "Fm-3m", "property": "point defect", "of": {"defect": "interstitial Pb"}, "method": {"name": "DD-RSH-CAM supercell at one k-point, with the atoms held where r²SCAN+rVV10 left them after a search in PBEsol, and corrected for its size", "program": "VASP 6.6.1, with our DFT code for the band gap and the permittivities, our DFT code for the step to the valence-band top, and pydefect 0.10.1 for the correction", "known_error": "This sort of defect wasn't checked systematically, but donors' levels deeper than 0.1 eV were 0.4 eV from measured ones on average, and anion vacancies' 0.2 eV. Any check of this hybrid's levels against measurement, here or in the notes, used r²SCAN's step from the supercell's highest filled level to the valence-band top. None was repeated with the hybrid's own step, which is used here. That step is calculated in our DFT code, and is taken to be the same in VASP."}, "notes": ["Only the nearest neighbours are listed, so longer bonds may be left out.", "The remaining notes are on the crystal's structure and ground state.", "The ground state's two gaps alone don't show whether spin–orbit coupling has inverted the bands.", "Without spin–orbit coupling, the gap in r²SCAN+rVV10 of a compound of Pb, Bi or Po can be far wider than the real one, as it is in PbTe and Bi₂Te₃.", "With spin–orbit coupling a gap in r²SCAN+rVV10 is usually too narrow, unless the bands are inverted, so it needn't be nearer the real one than the gap without."], "caution": "Some of these results are doubtful; see the notes after them.", "structure": {"cell": {"a": 6.49}, "sites": [["Pb", "4a", 0, 0, 0], ["Te", "4b", 0.5, 0.5, 0.5]], "relaxed_in": "r²SCAN+rVV10", "starting_structure": "a calculated one from the Materials Project"}, "values": {"host_band_gap_eV": 0.93, "stable_charges": [2, 0], "further_charges_may_be_stable": true, "transition_levels": [{"charges": "+2/0", "above_valence_band_eV": 0.85, "below_conduction_band_eV": 0.08}]}, "ground_state": {"method": "r²SCAN+rVV10", "program": "our DFT code", "energy_above_hull_meV_per_atom": 0, "magnetic_order": "none"}, "notes_on_the_results": {"notes": ["Charges from +4 to 0 were calculated, in a supercell of 54 atoms whose images lie 13.8 Å apart. There, at one mean-value k-point, away from Γ, VASP relaxed twelve defect structures with PBEsol, and then, with r²SCAN+rVV10, the best at each charge that the defect held. A relaxation stops, often at its first step in the second functional, once it is predicted to gain under 4 meV more in the first or 8 meV in the second, and that gain is counted. One that runs out of steps may have up to 50 meV left. The size correction (after Kumagai and Oba) uses a static permittivity of over 200.", "VASP then ran DD-RSH-CAM on five of the defect's structures and on the perfect cell, with the atoms held. Those are the states that were stable in r²SCAN or might become so, and the hybrid hasn't tested any other charge. The valence-band top is the perfect cell's highest level, moved by DD-RSH-CAM's own step from its k-point to the true top, and the gap of 0.9 eV is DD-RSH-CAM's by our DFT code. These values leave out spin–orbit coupling, which narrows the ground state's gap by 0.93 eV. The step from the perfect cell's highest filled level to the valence-band top is 0.34 eV, by two DD-RSH-CAM runs in our DFT code on r²SCAN+rVV10's structures: the perfect supercell at its one k-point, and the crystal's own cell on a k-mesh. Having only one k-point shifts that level, usually downwards through the exact exchange, and counting the step from it cancels that error. DD-RSH-CAM's share of exact exchange falls from 100% at short range to 4% at long range, which is the inverse of the crystal's electronic permittivity, and is half way between at 0.4 Å.", "As the Fermi level rises through the gap, the defect's charge goes from +2 to 0. (+2/0) lies 0.85 eV above the valence-band top and 0.08 eV below the conduction-band bottom. It takes more than one electron at once, but there the charge +1 lies 0.07 eV higher, so near that a negative U isn't shown. No negative state was found to be stable in the gap.", "Counting from the valence-band top, the study from r²SCAN+rVV10's energies, in HSE06's gap of 1.1 eV, has (+2/0) at 0.99 eV. That puts (+2/0) 0.16 eV below HSE06's conduction-band bottom.", "At a charge of +2, it has 4 Te at 3.04 to 3.11 Å and 4 Pb at 3.23 to 3.28 Å. At a charge of 0, it has 4 Pb at 3.00 to 3.43 Å and 3 Te at 3.00 to 3.07 Å, and one Pb atom has moved 1.1 Å away from it.", "No run was made at a negative charge, since the search stops where PBEsol shows no level of the defect's own for more electrons, so such a state isn't ruled out. Not every starting structure settled in the search for a distortion that traps an electron at a charge of +4, so a lower state at a charge of +3 may have been missed.", "The remaining notes are on the crystal's structure and ground state.", "The crystal's relaxation began in space group Pnma with 8 atoms in the primitive cell, and ended within 0.03 Å of the higher symmetry of space group Fm-3m."]}, "run_times": {"this_property": ["Our DFT code, r²SCAN DFPT permittivity and Born charges with their ground state (2 atoms, 7×7×7 k-mesh, 11×11×11 k-mesh for the density and further k-points of its own for the field's response): 52 s on 4 vCPUs (AMD EPYC).", "Our DFT code, RPA@r²SCAN dielectric matrix at one q-point with its ground state (2 atoms, 2×2×2 k-mesh, 613 empty bands, 150 eV screening cutoff): 4 s on 4 vCPUs (AMD EPYC).", "Our DFT code, DD-RSH-CAM single point (2 atoms, 6×6×6 k-mesh): 11 s on 16 vCPUs (AMD EPYC).", "Our DFT code, DD-RSH-CAM's screened stand-in single point with band energies (2 atoms, 6×6×6 k-mesh, bands at 1 k-point): 17 s on 16 vCPUs (AMD EPYC).", "Our DFT code, r²SCAN single point, 2 runs (2 atoms): 5 s (5×5×5 k-mesh) and 5 s (8×8×8 k-mesh) on 4 vCPUs (AMD EPYC).", "Our DFT code, r²SCAN single point with band energies, 3 runs (2 atoms): from 5 s (7×7×7 k-mesh, bands at 4 k-points) to 6 s (5×5×5 k-mesh, bands at 13 k-points) on 4 vCPUs (AMD EPYC), summing to 17 s.", "Our DFT code, HSE06 single point with band energies (2 atoms, 6×6×6 k-mesh, bands at 1 k-point): 8 s on 16 vCPUs (AMD EPYC).", "Our DFT code, r²SCAN DFPT Γ-point phonons, permittivity and Born charges with their ground state (2 atoms, 7×7×7 k-mesh, 11×11×11 k-mesh for the density and further k-points of its own for the field's response): 56 s on 4 vCPUs (AMD EPYC).", "Our DFT code, r²SCAN DFPT Γ-point phonons with their ground state (2 atoms, 11×11×11 k-mesh): 16 s on 4 vCPUs (AMD EPYC).", "pydefect, finite-size charge corrections, 18 runs: 1 to 3 s each on 4 vCPUs (AMD EPYC), summing to 33 s.", "Our DFT code, DD-RSH-CAM single point of the perfect supercell for the step to the valence-band top (54 atoms, 1 k-point): 54 s on 16 vCPUs (Intel Xeon).", "Our DFT code, DD-RSH-CAM single point with band edges for the step to the valence-band top (2 atoms, 392 k-points): 16 s on 16 vCPUs (Intel Xeon).", "Its runs, timed or not, include those on the perfect crystal, and the semilocal search for the defect's structures."]}}